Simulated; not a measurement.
{"formula": "HfO2", "space_group": "Pnma", "property": "electronic permittivity and Born charges", "method": {"name": "HSE06 perturbation theory, with the ions held, on the structure from r²SCAN", "program": "dft", "known_error": "In our tests of HSE06 on 19 crystals without moments, the electronic permittivity was typically 2% from the measured one, and at worst 35% too low."}, "notes": ["The indices and the reflectance, at normal incidence, hold well below the gap and above the vibrations, and the polarisability is by Clausius and Mossotti's relation. A single permittivity is a mean over directions, and the single index and the reflectance follow from the mean electronic permittivity. The principal indices are listed lowest first, and the birefringence is their spread.", "Tensors have x along a and y in the plane of a and b, and a Born tensor is that of the atom at its site's listed position, with a row for each direction of the field. An element's sites are numbered in the structure's order.", "The structure's stability wasn't tested in HSE06.", "The values leave out spin–orbit coupling.", "The remaining notes are on the crystal's structure and ground state.", "The gap in r²SCAN is typically 20 to 30% too narrow, by our tests."], "structure": {"cell": {"a": 5.541, "b": 3.317, "c": 6.468}, "sites": [["Hf", "4c", 0.2479, 0.25, 0.109], ["O", "4c", 0.3602, 0.25, 0.4244], ["O", "4c", 0.4775, 0.25, 0.8404]], "relaxed_in": "r²SCAN", "starting_structure": "a calculated one from the Materials Project"}, "values": {"electronic_permittivity": 4.95, "refractive_index": 2.22, "principal_refractive_indices": [2.21, 2.229, 2.233], "birefringence": 0.023, "reflectance_below_the_gap": 0.144, "electronic_polarisability_Å3_per_formula_unit": 4.03, "electronic_permittivity_tensor": [[4.99, 0, 0], [0, 4.89, 0], [0, 0, 4.97]], "born_charges_e": [{"site": "Hf", "mean": 5.02, "tensor": [[5.03, 0, 0.01], [0, 4.97, 0], [0.08, 0, 5.06]]}, {"site": "O1", "mean": -2.49, "tensor": [[-2.42, 0, 0.2], [0, -2.35, 0], [0.21, 0, -2.71]]}, {"site": "O2", "mean": -2.53, "tensor": [[-2.61, 0, 0.08], [0, -2.62, 0], [-0.05, 0, -2.35]]}]}, "measured": ["Measured on HfO2 (phase not stated): electronic permittivity 4 (refractive index squared).", "Measured on HfO2 (phase not stated): electronic permittivity 4 (from refractive index squared).", "Measured on HfO2 (phase not stated): refractive index 1.95 (infrared).", "Measured on HfO2 (phase not stated): refractive index 2.122 (at 589 nm)."], "ground_state": {"method": "r²SCAN", "program": "dft", "energy_above_hull_meV_per_atom": 116, "magnetic_order": "none"}, "notes_on_the_results": {"notes": ["The remaining notes are on the crystal's structure and ground state.", "The crystal lies 116 meV per atom above another structure of this formula, a measured one (COD 1528988) in space group P2_1/c."]}, "run_times": {"this_property": ["HSE06 single point (12 atoms, 24 k-points): 11 s on 16 vCPUs (AMD EPYC).", "HSE06 DFPT permittivity and Born charges with their ground state (12 atoms, 24 k-points): 2.6 min on 16 vCPUs (AMD EPYC).", "Together these used 44 vCPU-minutes."]}}